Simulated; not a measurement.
{"formula": "Mg2Pt3In", "space_group": "P-3m1", "property": "plasma frequency and Fermi velocity", "method": {"name": "r²SCAN", "program": "The DFT code and BoltzTraP2 26.3.1", "known_error": "In our tests on 28 metals, its plasma frequencies missed the measured ones by 13% in the median and were mostly too high, most of all in the magnets Fe and FeSn, at 1.7 and 2.6 times the measured."}, "notes": ["BoltzTraP2 interpolated the bands from 606 irreducible k-points. The sums over the Fermi surface are at 300 K, without spin–orbit coupling. The plasma frequency is Drude's, unscreened. All electrons are taken to have one mean free path λ, which isn't calculated. Correlations that make electrons heavier are left out."], "caution": "The crystal's structure or ground state is in some doubt; see the notes after the results.", "structure": {"cell": {"a": 4.514, "c": 5.537}, "sites": [["Mg", "2d", "1/3", "2/3", 0.1633], ["Pt", "1a", 0, 0, 0], ["Pt", "2d", "1/3", "2/3", 0.6733], ["In", "1b", 0, 0, 0.5]], "relaxed_in": "r²SCAN", "starting_structure": "a calculated one from the Alexandria database"}, "values": {"plasma_frequency_eV": 6.91, "rms_fermi_velocity_1e5_m_per_s": 8.92, "resistivity_times_mean_free_path_1e-16_ohm_m2": 9.57, "lowest_plasma_frequency_eV": 6.84, "highest_plasma_frequency_eV": 6.95, "resistivity_times_mean_free_path_along_best_axis_1e-16_ohm_m2": 9.47, "resistivity_times_mean_free_path_along_worst_axis_1e-16_ohm_m2": 9.77}, "ground_state": {"method": "r²SCAN", "program": "dft", "energy_above_hull_meV_per_atom": 42, "magnetic_order": "none"}, "notes_on_the_results": {"notes": ["The plasma frequency is 6.95 eV in the ab plane and 6.84 along c, with a root mean square of 6.91. On their own k-mesh, these sums have 0.37 states per eV and atom at the Fermi level.", "The resistivity times λ is 9.47 × 10⁻¹⁶ Ω m² in the ab plane and 9.77 along c, with a harmonic mean of 9.57.", "The remaining notes are on the crystal's structure and ground state.", "Another structure of this formula, one from Alexandria in space group Cmmm, lies 35 meV per atom below the crystal."]}, "run_times": {"this_property": ["r²SCAN single point with band energies, 4 runs (6 atoms, 525 k-points): from 14 s (bands at 102 k-points) to 44 s (bands at 320 k-points) on 4 vCPUs (Intel Xeon), summing to 1.8 min.", "r²SCAN single point with band energies (6 atoms, 525 k-points, bands at 606 k-points): 7 s on 16 vCPUs (AMD EPYC).", "BoltzTraP2, band interpolation and Boltzmann transport, 3 runs (6 atoms, 4 bands): from 11 s (606 irreducible k-points) to 12 s (231 irreducible k-points) on 4 vCPUs (AMD EPYC), summing to 35 s.", "Together these used 11 vCPU-minutes."]}}